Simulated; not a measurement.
{"formula": "Dy5Ir4Si10", "space_group": "P4/mbm", "property": "electric field gradients and quadrupole couplings", "method": {"name": "r²SCAN", "program": "our DFT code", "known_error": "These runs use's own PAW data, which differ from the ground state's."}, "notes": ["The gradients are for atoms at rest. Vzz is the tensor's principal value of largest size. A coupling is the size of eQVzz/h, for the isotope's tabulated quadrupole moment Q (Stone, IAEA, INDC(NDS)-0833, 2021). A site's number counts its element's sites in the structure's order.", "Spin–orbit coupling is left out, which can move the gradients at and beside Ir. In our tests it moved some heavy elements' by next to nothing, and Bi's in Bi₂Se₃ by over half.", "In our tests on five metals of lanthanides with 4f in the core, each relaxed in both codes, our DFT code's and VASP's gradients at atoms other than the lanthanide and Pt differed by up to a quarter, and small ones and their asymmetries by more.", "Any hyperfine field from the 4f moments of Dy is left out.", "The remaining notes are on the crystal's structure and ground state.", "Dy is calculated as trivalent, with its 4f electrons held in the core, so their moment and levels are left out. Its PAW file is pslibrary's, regenerated with an added f projector that was set by agreement with VASP.", "The ground state's values with spin–orbit coupling are our DFT code's without it, plus the changes that VASP finds in r²SCAN, since our DFT code can't add it with our PAW files that hold 4f electrons in the core."], "caution": "Some of these results are doubtful; see the notes after them.", "values": {"sites": {"Dy1": {"Vzz_1e21_V_per_m2": null}, "Dy2": {"Vzz_1e21_V_per_m2": null}, "Dy3": {"Vzz_1e21_V_per_m2": null}, "Ir": {"Vzz_1e21_V_per_m2": -7.82, "asymmetry": 0.62, "Vzz_axis": "at right angles to c", "isotope": "191Ir", "quadrupole_coupling_size_MHz": 154, "highest_NQR_line_MHz": 81.9}, "Si1": {"Vzz_1e21_V_per_m2": -1.57, "asymmetry": 0.44}, "Si2": {"Vzz_1e21_V_per_m2": -4.64, "asymmetry": 0.13}, "Si3": {"Vzz_1e21_V_per_m2": 6.56, "asymmetry": 0.34}}}, "structure": {"cell": {"a": 12.591, "c": 4.254}, "sites": [["Dy", "2a", 0, 0, 0], ["Dy", "4h", 0.1144, 0.6144, 0.5], ["Dy", "4h", 0.3248, 0.8248, 0.5], ["Ir", "8i", 0.0201, 0.2445, 0], ["Si", "4g", 0.4334, 0.9334, 0], ["Si", "8i", 0.1638, 0.7985, 0], ["Si", "8j", 0.0017, 0.1576, 0.5]], "relaxed_in": "r²SCAN", "starting_structure": "a calculated one from the Materials Project"}, "ground_state": {"method": "r²SCAN", "program": "our DFT code", "energy_above_hull_meV_per_atom": 30, "magnetic_order_without_4f_moments": "none"}, "notes_on_the_results": {"notes": ["In 10²¹ V/m², Vzz comes out as +14.0 (asymmetry 0.00) at Dy1, −6.63 (asymmetry 0.96) at Dy2 and +10.4 (asymmetry 0.27) at Dy3. That isn't given as a value, since the 4f electrons are frozen as a round shell, which leaves out their own gradient.", "By Löwdin's projections in our DFT code, Ir's d orbitals hold 8.08 electrons, and dxy + dx²−y² − (dxz + dyz)/2 − dz² is −0.02, with z along the axis of Vzz. These counts move charge from anions to cations, so they compare only between sites with like neighbours, and to about 0.03 electron. A positive imbalance makes Vzz more positive, but uneven p orbitals, which aren't counted, often outweigh it.", "The gradient at Ir is less sure than the known error says.", "At Si1, Si2 and Si3, a coarser mesh of k-points may change the gradient by up to a quarter, or by 0.04 × 10²¹ V/m² where it is small.", "Where the asymmetry is near 1, Vzz's sign and axis say little."]}, "run_times": {"this_property": ["Our DFT code, r²SCAN single point with electric field gradients (38 atoms, 144 k-points): 56 s on 4 vCPUs (Intel Xeon).", "Our DFT code, r²SCAN single point with electric field gradients on a coarser k-mesh as a check (38 atoms, 80 k-points): 2.4 min on 4 vCPUs (Intel Xeon).", "Our DFT code, r²SCAN single point (38 atoms, 126 k-points): 36 s on 16 vCPUs (AMD EPYC).", "Together these used 23 vCPU-minutes."]}}